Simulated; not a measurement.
{"formula": "C5H4CuN3O", "space_group": "Pnma", "property": "magnetic ground state among collinear orders", "method": {"name": "r²SCAN+rVV10", "program": "dft", "known_error": "On insulators without a U in our tests, it told rightly whether a magnet has a net moment or is an antiferromagnet in 124 of 135, missed measured ordered moments by 0.4 μB on average, and gave an order to 9 of 22 that really have none. Its competing phases and elements may have used any of our builds. Put on one zero, their energies agreed within 0.13 meV per atom in nine of ten, but about one magnetic run in fifty ended in another state."}, "notes": ["r²SCAN+rVV10 puts Cu's and Ag's filled d levels too high, so such a compound's gap is typically 0.6 to 1.1 eV too narrow, and can close."], "caution": "Some of these results are doubtful; see the notes after them.", "structure": {"cell": {"a": 5.72, "b": 11.679, "c": 8.733}, "sites": [["Cu", "4c", 0.1832, 0.25, 0.147], ["C", "4c", 0.1208, 0.25, 0.4921], ["C", "8d", 0.0436, 0.5271, 0.8546], ["C", "8d", 0.1197, 0.0753, 0.9155], ["O", "4c", 0.1979, 0.25, 0.6192], ["N", "4c", 0.0411, 0.25, 0.3647], ["N", "8d", 0.077, 0.1039, 0.0623], ["H", "8d", 0.0771, 0.5498, 0.7364], ["H", "8d", 0.213, 0.1366, 0.8451]], "relaxed_in": "r²SCAN+rVV10", "starting_structure": "a measured one from the Crystallography Open Database"}, "values": {"magnetic_order": "none", "kind_of_order_is_decided_in_this_method": true, "net_moment_μB_per_formula_unit": 0.0}, "ground_state": {"method": "r²SCAN+rVV10", "program": "dft", "energy_above_hull_meV_per_atom": 247}, "notes_on_the_results": {"notes": ["Its volume ends 6% smaller than in the measured structure from which it began.", "No moments survive from a start with parallel spins."]}}